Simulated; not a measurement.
{"formula": "RhPd2Pt5", "space_group": "Fmmm", "property": "magnetic ordering temperature, exchange couplings and magnons", "method": {"name": "r²SCAN linear response, with a classical Monte Carlo", "program": "The DFT code and UppASD 6.0.2"}, "notes": ["The spins are turned slightly, with all the electrons free to relax, and the energy is mapped on E = −Σ J e·e over pairs of unit vectors, so a positive J favours parallel spins.", "The Curie–Weiss temperature is much rougher than an ordering temperature, and can have the wrong sign where couplings compete.", "A coupling's neighbours are the number of such pairs that an atom of its first site has, on average.", "An element's sites are numbered as they come in the structure.", "The values leave out spin–orbit coupling.", "The remaining notes are on the crystal's structure and ground state.", "The magnetic orders were compared without spin–orbit coupling, which is strong on Rh, and can change which is lowest.", "r²SCAN can give a metal moments that are too large, or that the real one lacks, and can choose the wrong order."], "caution": "Some of these results are doubtful; see the notes after them.", "structure": {"cell": {"a": 5.536, "b": 7.864, "c": 11.076}, "sites": [["Rh", "4a", 0, 0, 0], ["Pd", "8i", 0, 0, 0.2491], ["Pt", "4b", 0, 0, 0.5], ["Pt", "16j", 0.25, 0.25, 0.124]], "relaxed_in": "r²SCAN", "starting_structure": "a calculated one from the Alexandria database"}, "values": {"curie_temperature_K": 442, "mean_field_temperature_K": 597, "curie_weiss_temperature_K": 514, "model_keeps_the_order": true, "magnon_bandwidth_meV": 907, "mean_spins_with_what_they_induce_μB": {"Rh": 1.25, "Pd": 0.34, "Pt1": 0.49, "Pt2": 0.42}, "chief_couplings": [{"pair": "Pt2–Pt2", "distance_Å": 2.75, "neighbours": 1, "J_meV": 7.3}, {"pair": "Pt2–Pt2", "distance_Å": 2.77, "neighbours": 2, "J_meV": 8.9}, {"pair": "Pt2–Pt2", "distance_Å": 2.79, "neighbours": 1, "J_meV": 9.8}, {"pair": "Rh–Pd", "distance_Å": 2.76, "neighbours": 2, "J_meV": 18.5}, {"pair": "Rh–Pt1", "distance_Å": 2.77, "neighbours": 2, "J_meV": 14.7}, {"pair": "Pd–Pd", "distance_Å": 2.77, "neighbours": 2, "J_meV": 4.0}, {"pair": "Rh–Pt2", "distance_Å": 2.77, "neighbours": 8, "J_meV": 20.5}, {"pair": "Pt1–Pt2", "distance_Å": 2.77, "neighbours": 8, "J_meV": 13.6}, {"pair": "Pd–Pt2", "distance_Å": 2.78, "neighbours": 8, "J_meV": 6.9}]}, "ground_state": {"method": "r²SCAN", "program": "dft", "energy_above_hull_meV_per_atom": 6, "magnetic_order": "ferromagnetic"}, "notes_on_the_results": {"notes": ["In this calculation it is a metal.", "All of one atom's couplings add up to: Rh +247, Pd +100, Pt1 +165, Pt2 +136 meV. The model fades them out between 12 and 24 Å, and each sum is of the faded ones, though the chief couplings are given whole.", "In the model this order is stable against every small turn, so no spiral, canting or other order lies lower.", "Pairs with the small moments of Pd, Pt1 and Pt2 carry 98% of the couplings. Such moments change their size as they turn, which the model leaves out, so the temperatures are rough. Couplings that oppose this order cancel 30% of those that favour it. The Monte Carlo's figure is sensitive to errors in that share.", "The magnons are from linear spin-wave theory without anisotropy, and the stiffness D of ħω = Dq² is 522 meV Å², the geometric mean of three principal values that run from 370 to 710. That is an exchange stiffness A of 7.1 pJ/m. But the long waves depend too much on distant couplings for that to be given as a value. The higher magnons would be broadened by the electrons' spin flips.", "The response is on a k-mesh of 1,000 points, with a smearing of 0.1 eV.", "A metal's distant couplings converge slowly. In our test on 142 metals of up to 16 atoms, by the force theorem, a k-mesh 1.5 times as fine, with the couplings faded out by 36 Å, changed the mean-field temperature by a median 1%. It changed those stiffnesses and magnon speeds that we would give as values by a median 3%, and one in ten by over 14%, and it reversed the order's stability against small turns in 9 of the metals."]}, "run_times": {"this_property": ["r²SCAN single point (8 atoms, 128 k-points, spin-polarised, light settings): 12 s on 4 vCPUs (Intel Xeon).", "r²SCAN single point with exchange couplings (8 atoms, 10×10×10 k-mesh, spin-polarised): 12 min on 16 vCPUs (Intel Xeon).", "UppASD, classical Heisenberg Monte Carlo temperature scan with the model's ground state and spin waves (8 spins and 15,440 couplings per cell, supercells of some thousands of spins): 15 min on 4 vCPUs (AMD EPYC).", "Together these used 4.1 vCPU-hours."]}}